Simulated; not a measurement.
{"formula": "LiFeP3O9", "space_group": "P2_12_12_1", "property": "refractive index and optical absorption", "method": {"name": "r²SCAN+U by independent particles, moved to HSE06's gap, without excitons, local fields, phonons or spin–orbit coupling", "program": "dft", "known_error": "We have no test on magnets, and in our tests on 54 other crystals with direct gaps over 1.2 eV, it missed the refractive index measured below the gap by 3% on average."}, "notes": ["In a magnet one shift for all transitions is crude, and those within an ion's own shell, which colour many such crystals, are missing.", "The onsets share the error of HSE06's gap. In our tests on 44 magnetic insulators of 3d metals, HSE06 missed the measured gap, mostly an edge of absorption, by 0.7 eV on average, and was usually too wide.", "The remaining notes are on the crystal's structure and ground state.", "In our tests on oxides, the gap in r²SCAN with a U missed measured ones by 0.5 eV on average, and was about as often too wide as too narrow.", "r²SCAN+U can choose the wrong magnetic order, or give one to a crystal that really has none."], "caution": "The crystal's structure or ground state is in some doubt; see the notes after the results.", "structure": {"cell": {"a": 8.352, "b": 8.65, "c": 8.751}, "sites": [["Li", "4a", 0.1542, 0.1239, 0.1151], ["Fe", "4a", 0.1266, 0.8562, 0.3404], ["P", "4a", 0.0308, 0.3214, 0.8165], ["P", "4a", 0.1856, 0.4773, 0.3126], ["P", "4a", 0.2009, 0.8086, 0.9373], ["O", "4a", 0.0378, 0.7725, 0.8459], ["O", "4a", 0.088, 0.6086, 0.3706], ["O", "4a", 0.102, 0.8749, 0.5835], ["O", "4a", 0.1194, 0.3836, 0.1829], ["O", "4a", 0.1352, 0.1946, 0.8769], ["O", "4a", 0.1409, 0.4638, 0.7641], ["O", "4a", 0.1589, 0.8641, 0.0927], ["O", "4a", 0.1912, 0.0952, 0.3403], ["O", "4a", 0.2276, 0.3631, 0.4513]], "relaxed_in": "r²SCAN+U (U = 2.5 eV on Fe)", "starting_structure": "a calculated one from the Materials Project"}, "values": {"refractive_index_at_long_wavelengths": 1.64, "electronic_permittivity": 2.69, "refractive_index_at_589_nm": 1.65, "refractive_index_at_589_nm_by_polarisation": {"along a": 1.65, "along b": 1.65, "along c": 1.66}, "birefringence_at_long_wavelengths": 0.004, "birefringence_at_589_nm": 0.004, "abbe_number": 71, "onset_of_direct_absorption_at_1_per_μm_eV": 6.93, "onset_above_band_gap_eV": 2.74, "onset_of_direct_absorption_at_10_per_μm_eV": 7.49, "direct_absorption_at_589_nm_per_μm": 0, "efficiency_of_an_ideal_solar_cell_0.5_μm_thick_by_direct_absorption_percent": 0.0}, "ground_state": {"method": "r²SCAN+U", "program": "dft", "energy_above_hull_meV_per_atom": 0, "magnetic_order": "ferromagnetic", "kind_of_order_is_decided_in_this_method": false}, "notes_on_the_results": {"notes": ["Every transition is moved up by 0.70 eV, which makes the least direct gap 4.20 eV, as in HSE06. That is also its band gap.", "The transition across r²SCAN+U's least direct gap, at Γ, is forbidden or nearly so: its Kane energy 2|p|²/m is under 0.01 eV. No transition at that point up to 3.0 eV higher has a mean Kane energy of 1 eV.", "Direct absorption that is under 1 per μm, but can still matter in a thick piece, begins at the least direct gap of 4.20 eV.", "The polarisations' onsets lie close together: their spread, from where one reaches 1 per μm to where all do, is 0.03 eV.", "The remaining notes are on the crystal's structure and ground state.", "The magnetic order is undecided, since the lowest states are too close to rank with confidence.", "The gap depends on the order: in r²SCAN+U and on the same k-points, another state, with opposed spins and no net moment, has a gap that is 0.07 eV wider."]}, "run_times": {"this_property": ["HSE06 single point with band energies (56 atoms, 3×3×3 k-mesh, bands at 7 k-points, spin-polarised): 3.2 min on 32 vCPUs (AMD EPYC).", "r²SCAN+U single point with independent-particle optics (56 atoms, 54 k-points, 350 bands, k·p interpolation between the k-points, spin-polarised): 3.1 min on 16 vCPUs (AMD EPYC).", "r²SCAN+U single point with independent-particle optics (56 atoms, 54 k-points, 1 k-point for the optics, 109 empty bands, spin-polarised): 5.5 min on 16 vCPUs (AMD EPYC).", "Together these used 4.0 vCPU-hours."]}}